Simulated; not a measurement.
{"formula": "TaSe2", "space_group": "P6_3mc", "property": "plasma frequency and Fermi velocity", "method": {"name": "r²SCAN+rVV10", "program": "The DFT code and BoltzTraP2 26.3.1", "known_error": "In our tests on 28 metals, its plasma frequencies missed the measured ones by 13% in the median and were mostly too high, most of all in the magnets Fe and FeSn, at 1.7 and 2.6 times the measured."}, "notes": ["BoltzTraP2 interpolated the bands from 732 irreducible k-points. The sums over the Fermi surface are at 300 K, without spin–orbit coupling. The plasma frequency is Drude's, unscreened. All electrons are taken to have one mean free path λ, which isn't calculated. Correlations that make electrons heavier are left out."], "structure": {"cell": {"a": 3.483, "c": 12.755}, "sites": [["Ta", "2b", "1/3", "2/3", 0], ["Se", "2a", 0, 0, 0.1283], ["Se", "2b", "1/3", "2/3", 0.3718]], "relaxed_in": "r²SCAN+rVV10", "starting_structure": "a calculated one from the Alexandria database"}, "values": {"plasma_frequency_eV": 4.27, "rms_fermi_velocity_1e5_m_per_s": 5.28, "resistivity_times_mean_free_path_1e-16_ohm_m2": 15.1, "lowest_plasma_frequency_eV": 1.51, "highest_plasma_frequency_eV": 5.12, "resistivity_times_mean_free_path_along_best_axis_1e-16_ohm_m2": 10.8, "resistivity_times_mean_free_path_along_worst_axis_1e-16_ohm_m2": 70.8}, "measured": ["Measured on TaSe2 (P63/mmc): plasma energy 0.746 eV (along c, from the spectral weight below 2,000 cm⁻¹, by infrared reflectivity, on a single crystal).", "Measured on TaSe2 (P63/mmc): plasma energy 0.746 eV (single crystal, along c, polarised reflectivity)."], "ground_state": {"method": "r²SCAN+rVV10", "program": "dft", "energy_above_hull_meV_per_atom": 31, "magnetic_order": "none"}, "notes_on_the_results": {"notes": ["The plasma frequency is 5.12 eV in the ab plane and 1.51 along c, with a root mean square of 4.27. On their own k-mesh, these sums have 0.56 states per eV and atom at the Fermi level.", "The resistivity times λ is 10.8 × 10⁻¹⁶ Ω m² in the ab plane and 70.8 along c, with a harmonic mean of 15.1.", "The remaining notes are on the crystal's structure and ground state.", "The crystal's relaxation began in space group Cmc2_1 with 6 atoms in the primitive cell, and ended within 0.03 Å of the higher symmetry of space group P6_3mc.", "The crystal lies 31 meV per atom above another structure of this formula, a measured one (COD 2310532) in space group P6_3/mmc."]}, "run_times": {"this_property": ["r²SCAN+rVV10 single point with band energies (6 atoms, 363 k-points, bands at 114 k-points): 37 s on 4 vCPUs (Intel Xeon).", "r²SCAN+rVV10 single point with band energies, 4 runs (6 atoms, 363 k-points): from 14 s to 28 s (both of those: bands at 320 k-points) on 16 vCPUs, summing to 79 s.", "BoltzTraP2, band interpolation and Boltzmann transport, 3 runs (6 atoms, 9 bands): from 5 s (114 irreducible k-points) to 12 s (732 irreducible k-points) on 4 vCPUs (AMD EPYC), summing to 22 s.", "Together these used 25 vCPU-minutes."]}}